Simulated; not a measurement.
{"formula": "Ba2ScAlSe5", "space_group": "Cmc2_1", "property": "band gap", "method": {"name": "HSE06, without phonons or spin–orbit coupling, but for the values that name the coupling", "program": "dft", "known_error": "In our tests on 150 semiconductors to which it gave 1 to 4 eV, HSE06 missed the measured gap by 0.3 eV on average, and was up to about 1 eV too narrow in ionic ones."}, "notes": ["The change that spin–orbit coupling makes to the gap is from HSE06 made self-consistent with it.", "In our tests on 16 gaps under 4 eV, HSE06 with the coupling was 0.2 eV narrower than measured on average, and it can be 1 eV narrower in an ionic crystal.", "Coordinates of k are in the reciprocal axes of the conventional cell."], "values": {"band_gap_eV": 2.38, "gap_type": "indirect", "valence_top_at": "Γ", "conduction_bottom_at": "zone-boundary point k = (0, 1, 0)", "least_direct_gap_eV": 2.57, "least_direct_gap_at": "Γ", "band_gap_with_spin_orbit_eV": 2.26, "least_direct_gap_with_spin_orbit_eV": 2.44}, "structure": {"cell": {"a": 4.107, "b": 18.557, "c": 13.191}, "sites": [["Ba", "4a", 0, 0.1207, 0], ["Ba", "4a", 0, 0.1304, 0.3662], ["Sc", "4a", 0, 0.2075, 0.661], ["Al", "4a", 0, 0.4378, 0.2542], ["Se", "4a", 0, 0.0498, 0.6521], ["Se", "4a", 0, 0.2955, 0.0291], ["Se", "4a", 0, 0.3124, 0.306], ["Se", "4a", 0, 0.3462, 0.6806], ["Se", "4a", 0, 0.5, 0.4079]], "relaxed_in": "r²SCAN+rVV10", "starting_structure": "a calculated one from the Alexandria database"}, "ground_state": {"method": "r²SCAN+rVV10", "program": "dft", "energy_above_hull_meV_per_atom": 9, "band_gap_eV": 1.85, "magnetic_order": "none"}, "run_times": {"this_property": ["HSE06 single point with band energies, 2 runs (18 atoms, bands at 2 k-points): 31 s (10 k-points) and 52 s (20 k-points) on 16 vCPUs (AMD EPYC).", "r²SCAN+SOC single point with band energies (18 atoms, 20 k-points, with a search for the band edges over many further k-points): 34 s on 16 vCPUs (AMD EPYC).", "HSE06+SOC single point with band energies (18 atoms, 10 k-points, bands at 1 k-point): 2.3 min on 32 vCPUs (AMD EPYC).", "r²SCAN single point, 2 runs (18 atoms): 22 s (20 k-points) and 52 s (80 k-points) on 4 vCPUs (AMD EPYC).", "r²SCAN single point with band energies (18 atoms, 20 k-points, bands at 48 k-points): 25 s on 16 vCPUs (AMD EPYC).", "r²SCAN single point with band energies (18 atoms, 20 k-points, bands at 8 k-points): 57 s on 4 vCPUs (Intel Xeon).", "Together these used 2.0 vCPU-hours."]}}